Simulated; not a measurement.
{"material": "amorphous SiO₂/largely crystalline HfO₂ with an oxide layer of Bi, at 10.9×10¹⁴ cations/cm²", "family": "thinner and thicker dipole layers between amorphous silica and largely crystalline hafnia", "design": {"dopant": "Bi", "codopant": null, "share": 50, "cations": 12}, "added_cations_1e14_per_cm2": {"Bi": 10.88}, "method": "Learned potentials made this structure. NEP89 quenched the two films, and PET-MAD relaxed them, and then, with every mass set to 25 u, melted the middle of the stack at 5000 K, held it at 3200 K for 4.5 ps, cooled it to 1400 K in 9 ps and then to 100 K, and relaxed it. r²SCAN at 500 eV (PAW, Γ point, dipole correction) then relaxed it for up to 12 steps, towards 0.12 eV/Å. Atoms tagged 0 stayed where the potentials put them, and those tagged 2 moved as one body. The undoped stacks' and crystalline oxides' values were calculated beforehand in the DFT code, with the same PAW files. A threshold shift is the vacuum step of a blank, which is the same stack with a layer of HfO₂, less this stack's. The blank's layer has as many cations as this one. What HSE06 adds to the blank is taken from a blank with eight. No cell was tested for whether bonds still join the silica to the hafnia.", "check_against_measurements": "At this dose the method failed its check. With La, Al and Y, mean shifts from the blank were 0.37 V off, where predicting no shift gives 0.29, though the three came out in the measured order. From the stack with no layer, which wasn't the check's zero, they were 0.20 V off. The measured values were interpolated or scaled from other doses, and the other elements and quantities are unchecked at this one. No measured shift was compared for Bi.", "limits": "There is no silicon channel, gate metal or fixed charge, and the layer was put at the interface by hand. The potentials have no explicit long-range electrostatics. PET-MAD's energies favour large dipoles more than r²SCAN's do, so it probably exaggerates differences between layers. The slab's free faces can set its gap. The melt's height is fixed by an assumed volume for each oxide, which the added thickness mostly repeats.", "note": "This is one small glass. Its step scatters from glass to glass by 0.6 to 1.2 V, depending on the layer, so only the mean of many is a prediction. A state's shares are as the DFT code divides it among the atoms, and another division would give other shares.", "zero_of_the_shifts": "The blank only adds HfO₂ to HfO₂, which should shift nothing, yet its vacuum step lies 0.41 ± 0.05 V from that of the stack with no layer, for an unknown cause. So the zero of these shifts is unsure by about that much, and those from the blank were mostly more negative than the measured ones.", "threshold_shift_of_all_cells_V": {"mean": -0.987, "standard_error": 0.062, "cells": 127, "mean_from_the_stack_with_no_layer": -0.577}, "r2SCAN": {"vacuum_step_hafnia_less_silica_eV": -0.516, "slab_gap_eV": 3.237, "highest_filled_state_shares": {"O": 0.8, "Si": 0.02, "Hf": 0.0, "Bi": 0.18}, "lowest_empty_state_shares": {"O": 0.45, "Si": 0.01, "Hf": 0.02, "Bi": 0.53}, "threshold_shift_V": -1.358, "largest_force_left_eV_per_angstrom": 0.094, "dopants": {"Bi": {"effective_coordination_number": 3.73, "oxygen_bond_angstrom": 2.197, "share_of_its_oxygens_on_Si": 0.36, "share_of_its_oxygens_on_Hf": 0.39}}, "Si_O_Si_bridges": 43, "oxygens_on_one_Si": 10, "O_O_bonds": 0}, "structure_from_the_learned_potentials": {"cell_angstrom": [10.5, 10.5, 31.0], "elements": "O O O O Si O O Si O Si O Si O O O O O Si Si O O Si Si Si O Si O O O Si O O O Si Si O O O Si O Si O O Si O Si O O Si O O O O O Si O O O O O O Si O Si Si O O O Si O O Si O O Hf O O O O O Hf O Hf Hf O O O Hf Hf O Hf Hf O O Hf Hf O O O O O O O O O Hf O O Hf Hf O O O O O O O Hf O O O Hf Hf Hf O Hf Hf O O O Hf O O O Hf O O O Hf O Hf O Hf O O O O O O O O O O O Bi Bi Bi Bi Bi Bi O O O Bi Bi Bi O O O O O Bi Bi Bi", "tags": "111010101100111010101010011111110101000001110000000000011001110011110001112212122212112122222111111122121221212212112121112111222212211221112122111111111111111111111111111111", "positions_angstrom": [[2.781, 5.834, 11.413], [8.901, 6.094, 9.396], [10.097, 0.669, 11.773], [5.884, 2.443, 5.504], [1.604, 4.8, 11.937], [0.564, 1.267, 5.419], [8.182, 2.323, 12.453], [8.22, 1.629, 8.304], [0.59, 9.526, 9.74], [3.921, 5.387, 10.348], [4.979, 0.571, 7.27], [3.121, 4.092, 7.687], [7.893, 10.261, 11.551], [2.986, 8.493, 9.544], [1.959, 3.449, 16.184], [8.508, 2.124, 5.265], [3.64, 2.045, 14.93], [9.2, 8.319, 5.882], [1.426, 8.338, 9.016], [8.0, 7.351, 5.276], [5.859, 0.085, 10.159], [5.835, 0.018, 8.523], [0.8, 0.266, 10.779], [1.862, 1.843, 8.782], [3.276, 1.653, 5.636], [4.381, 7.862, 8.986], [8.433, 1.847, 9.893], [3.162, 5.003, 8.996], [0.248, 4.936, 11.069], [10.114, 6.342, 10.473], [8.024, 7.008, 14.349], [0.833, 6.968, 9.598], [7.012, 6.582, 7.553], [4.534, 1.176, 13.861], [3.934, 6.487, 6.174], [5.428, 8.947, 8.492], [9.583, 1.3, 7.501], [5.411, 6.386, 5.48], [4.66, 1.943, 6.454], [0.157, 7.94, 5.232], [6.974, 6.236, 5.951], [1.584, 0.716, 16.038], [3.225, 1.982, 9.764], [8.595, 1.204, 11.392], [1.915, 0.639, 7.69], [9.534, 1.0, 5.898], [1.792, 3.168, 7.819], [2.84, 7.321, 5.315], [8.152, 7.243, 8.513], [7.395, 0.229, 8.116], [2.162, 9.77, 5.429], [4.149, 7.168, 7.616], [7.429, 4.682, 5.633], [3.195, 5.057, 6.399], [1.643, 8.293, 5.812], [4.349, 1.836, 12.351], [4.856, 6.691, 10.06], [9.048, 9.944, 5.63], [7.467, 2.858, 7.546], [4.018, 10.156, 13.892], [4.59, 4.008, 10.912], [6.858, 9.326, 10.766], [4.41, 3.12, 7.543], [1.981, 0.748, 6.044], [3.61, 2.682, 11.198], [0.72, 1.599, 9.839], [7.605, 8.327, 9.655], [2.225, 3.301, 11.827], [7.337, 3.072, 5.938], [9.196, 7.953, 7.484], [1.437, 8.235, 7.409], [2.647, 1.934, 16.27], [3.589, 0.677, 21.139], [2.024, 8.761, 20.125], [2.067, 0.614, 25.34], [0.315, 7.012, 25.764], [6.086, 3.824, 19.875], [2.071, 9.861, 23.756], [7.334, 0.725, 21.9], [5.568, 9.868, 23.752], [9.066, 0.615, 25.338], [5.568, 7.341, 23.953], [9.038, 10.065, 21.574], [5.567, 0.618, 25.336], [7.285, 6.014, 21.901], [0.258, 3.445, 22.105], [5.567, 2.091, 23.946], [7.353, 2.219, 20.479], [7.319, 8.455, 24.236], [7.318, 4.572, 25.709], [5.567, 5.867, 25.341], [0.319, 3.2, 24.238], [3.819, 4.572, 25.712], [3.753, 6.034, 21.898], [7.268, 7.432, 20.402], [0.125, 2.39, 20.352], [0.498, 0.716, 21.418], [8.983, 8.768, 20.083], [0.348, 5.971, 21.901], [0.048, 2.389, 18.186], [0.318, 4.57, 25.709], [9.068, 7.336, 23.943], [1.813, 3.452, 20.0], [7.321, 7.015, 25.763], [7.325, 8.731, 22.08], [7.318, 3.204, 24.235], [2.068, 7.333, 23.95], [8.987, 3.629, 20.16], [3.816, 8.453, 24.24], [9.053, 4.957, 21.698], [7.318, 9.822, 25.711], [0.316, 9.82, 25.706], [7.273, 3.453, 22.131], [2.068, 2.083, 23.948], [3.231, 6.359, 15.998], [3.844, 8.767, 22.085], [3.816, 7.013, 25.768], [5.506, 4.885, 21.654], [9.069, 2.086, 23.948], [5.701, 4.926, 16.95], [3.881, 3.517, 21.98], [2.099, 4.818, 21.596], [3.817, 3.204, 24.238], [3.786, 7.444, 20.338], [8.973, 4.947, 17.297], [2.086, 9.977, 21.669], [2.067, 5.864, 25.341], [5.567, 4.619, 23.754], [3.817, 1.763, 25.764], [3.819, 9.822, 25.713], [7.139, 4.59, 18.228], [7.317, 1.765, 25.761], [9.065, 9.864, 23.753], [5.788, 1.061, 19.97], [5.55, 10.147, 21.527], [9.069, 4.613, 23.752], [0.318, 1.762, 25.767], [0.256, 8.722, 22.088], [0.311, 7.426, 20.404], [5.479, 6.28, 20.157], [9.067, 5.866, 25.335], [8.982, 1.037, 19.996], [0.319, 8.45, 24.235], [2.07, 4.612, 23.757], [2.04, 6.21, 20.061], [5.601, 8.773, 20.118], [2.106, 0.055, 11.675], [9.071, 6.284, 20.134], [6.087, 1.254, 14.293], [7.533, 2.564, 18.054], [0.503, 6.313, 16.054], [10.187, 8.957, 15.589], [3.441, 1.654, 17.627], [9.014, 1.541, 15.375], [7.574, 2.681, 14.398], [0.383, 0.069, 14.45], [8.968, 1.119, 17.563], [3.438, 4.91, 14.554], [3.197, 8.892, 12.475], [9.04, 7.154, 16.999], [1.458, 5.24, 13.49], [4.975, 6.331, 13.83], [9.63, 7.223, 11.713], [1.806, 7.95, 16.819], [0.703, 4.466, 17.644], [5.234, 7.012, 16.813], [6.076, 8.442, 11.864], [3.757, 7.487, 18.241], [0.276, 7.504, 18.304], [7.184, 6.746, 18.334], [1.553, 8.659, 13.767], [3.987, 2.284, 19.662], [6.752, 6.561, 12.739], [10.272, 7.119, 13.893]]}, "structure_after_r2SCAN": {"cell_angstrom": [10.5, 10.5, 31.0], "elements": "O O O O Si O O Si O Si O Si O O O O O Si Si O O Si Si Si O Si O O O Si O O O Si Si O O O Si O Si O O Si O Si O O Si O O O O O Si O O O O O O Si O Si Si O O O Si O O Si O O Hf O O O O O Hf O Hf Hf O O O Hf Hf O Hf Hf O O Hf Hf O O O O O O O O O Hf O O Hf Hf O O O O O O O Hf O O O Hf Hf Hf O Hf Hf O O O Hf O O O Hf O O O Hf O Hf O Hf O O O O O O O O O O O Bi Bi Bi Bi Bi Bi O O O Bi Bi Bi O O O O O Bi Bi Bi", "tags": "111010101100111010101010011111110101000001110000000000011001110011110001112212122212112122222111111122121221212212112121112111222212211221112122111111111111111111111111111111", "positions_angstrom": [[2.711, 5.897, 11.406], [8.89, 6.088, 9.383], [10.041, 0.709, 11.724], [5.884, 2.443, 5.504], [1.55, 4.89, 12.013], [0.564, 1.267, 5.419], [8.027, 2.264, 12.442], [8.22, 1.629, 8.304], [0.568, 9.555, 9.709], [3.846, 5.416, 10.36], [4.979, 0.571, 7.27], [3.121, 4.092, 7.687], [7.876, 10.228, 11.534], [2.964, 8.501, 9.546], [1.682, 3.546, 16.284], [8.508, 2.124, 5.265], [3.151, 2.011, 14.854], [9.2, 8.319, 5.882], [1.409, 8.35, 9.018], [8.0, 7.351, 5.276], [5.855, 0.104, 10.151], [5.835, 0.018, 8.523], [0.757, 0.296, 10.748], [1.862, 1.843, 8.782], [3.276, 1.653, 5.636], [4.354, 7.865, 8.994], [8.398, 1.863, 9.886], [3.129, 5.006, 8.992], [0.15, 5.09, 11.219], [10.05, 6.441, 10.494], [7.862, 6.944, 14.271], [0.8, 6.994, 9.608], [7.012, 6.582, 7.553], [4.298, 1.298, 13.926], [3.934, 6.487, 6.174], [5.394, 8.958, 8.502], [9.583, 1.3, 7.501], [5.411, 6.386, 5.48], [4.66, 1.943, 6.454], [0.157, 7.94, 5.232], [6.974, 6.236, 5.951], [1.083, 0.834, 16.09], [3.2, 1.999, 9.78], [8.516, 1.194, 11.372], [1.915, 0.639, 7.69], [9.534, 1.0, 5.898], [1.792, 3.168, 7.819], [2.84, 7.321, 5.315], [8.152, 7.243, 8.513], [7.395, 0.229, 8.116], [2.162, 9.77, 5.429], [4.149, 7.168, 7.616], [7.429, 4.682, 5.633], [3.195, 5.057, 6.399], [1.643, 8.293, 5.812], [4.206, 1.906, 12.395], [4.819, 6.687, 10.059], [9.048, 9.944, 5.63], [7.467, 2.858, 7.546], [4.054, 10.209, 13.914], [4.513, 4.048, 10.949], [6.826, 9.316, 10.746], [4.41, 3.12, 7.543], [1.981, 0.748, 6.044], [3.506, 2.74, 11.217], [0.688, 1.623, 9.804], [7.561, 8.324, 9.627], [2.106, 3.375, 11.77], [7.337, 3.072, 5.938], [9.196, 7.953, 7.484], [1.437, 8.235, 7.409], [2.237, 1.98, 16.249], [2.882, 1.108, 20.932], [1.345, 9.193, 19.955], [1.361, 1.062, 25.162], [-0.392, 7.461, 25.586], [5.443, 4.266, 19.67], [1.364, 10.309, 23.577], [6.634, 1.159, 21.748], [4.862, 10.316, 23.574], [8.36, 1.064, 25.16], [4.861, 7.79, 23.775], [8.338, 10.48, 21.41], [4.861, 1.066, 25.158], [6.603, 6.444, 21.714], [-0.435, 3.884, 21.921], [4.861, 2.54, 23.768], [6.664, 2.645, 20.332], [6.612, 8.903, 24.058], [6.612, 5.021, 25.531], [4.86, 6.316, 25.163], [-0.388, 3.649, 24.06], [3.112, 5.02, 25.534], [3.041, 6.476, 21.748], [6.581, 7.844, 20.221], [-0.586, 2.795, 20.209], [-0.194, 1.147, 21.273], [8.292, 9.2, 19.904], [-0.334, 6.413, 21.71], [-0.571, 2.651, 18.065], [-0.389, 5.019, 25.531], [8.362, 7.784, 23.765], [1.043, 3.935, 19.739], [6.614, 7.463, 25.585], [6.621, 9.166, 21.895], [6.612, 3.653, 24.057], [1.361, 7.782, 23.772], [8.29, 4.052, 19.965], [3.11, 8.901, 24.062], [8.371, 5.396, 21.514], [6.611, 10.271, 25.533], [-0.39, 10.268, 25.528], [6.571, 3.893, 21.954], [1.361, 2.532, 23.77], [2.795, 6.636, 15.914], [3.157, 9.215, 21.91], [3.109, 7.462, 25.59], [4.812, 5.308, 21.472], [8.362, 2.535, 23.77], [5.175, 5.288, 16.677], [3.17, 3.957, 21.78], [1.409, 5.258, 21.41], [3.11, 3.652, 24.059], [3.096, 7.879, 20.208], [8.417, 5.276, 17.178], [1.388, 10.412, 21.498], [1.36, 6.312, 25.163], [4.86, 5.068, 23.576], [3.11, 2.212, 25.586], [3.112, 10.27, 25.535], [6.581, 4.919, 18.027], [6.61, 2.213, 25.583], [8.358, 10.312, 23.575], [5.09, 1.51, 19.821], [4.866, 10.561, 21.363], [8.362, 5.062, 23.574], [-0.389, 2.21, 25.589], [-0.438, 9.158, 21.902], [-0.374, 7.866, 20.214], [4.774, 6.729, 20.028], [8.361, 6.315, 25.157], [8.284, 1.456, 19.859], [-0.388, 8.898, 24.057], [1.363, 5.061, 23.578], [1.372, 6.638, 19.865], [4.93, 9.217, 19.934], [2.055, 0.105, 11.656], [8.394, 6.712, 19.941], [5.765, 1.636, 14.516], [6.902, 2.894, 17.863], [-0.017, 6.62, 15.976], [9.548, 9.142, 15.099], [3.095, 1.609, 17.553], [8.668, 1.926, 15.338], [7.307, 2.985, 14.24], [0.066, 0.288, 14.322], [8.32, 1.416, 17.434], [3.342, 5.038, 14.757], [3.044, 8.96, 12.616], [8.555, 7.432, 16.78], [1.463, 5.282, 13.567], [4.738, 6.566, 13.87], [9.481, 7.44, 11.593], [1.375, 8.244, 16.758], [0.23, 4.633, 17.536], [4.749, 7.438, 16.719], [5.989, 8.473, 11.833], [3.166, 7.909, 18.099], [-0.318, 7.989, 18.129], [6.488, 7.077, 18.176], [1.374, 8.986, 13.893], [3.331, 2.635, 19.435], [6.484, 6.583, 12.728], [10.033, 7.327, 13.81]]}, "run_times": ["melt and quench of 2 cells with the learned potential PET-MAD, 64 runs (174 atoms): 2,103 to 5,799 s each on 4 vCPUs (AMD EPYC, Intel Xeon).", "r²SCAN relaxation, 127 runs (174 atoms): 125 to 728 s each on 16 vCPUs (AMD EPYC, Intel Xeon).", "HSE06 single point, 4 runs (174 atoms): 515 to 901 s each on 16 vCPUs (AMD EPYC)."]}